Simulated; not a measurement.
{"material": "amorphous SiO₂/largely crystalline HfO₂ with an oxide layer of 50% Be and 50% P", "family": "dipole layers between amorphous silica and largely crystalline hafnia", "design": {"dopant": "Be", "codopant": "P", "share": 50}, "added_cations_1e14_per_cm2": {"Be": 3.63, "P": 3.63}, "method": "Learned potentials made this structure. NEP89 quenched the two films, and PET-MAD relaxed them, and then, with every mass set to 25 u, melted the middle of the stack at 5000 K, held it at 3200 K for 4.5 ps, cooled it to 1400 K in 9 ps and then to 100 K, and relaxed it. r²SCAN at 500 eV (PAW, Γ point, dipole correction) then relaxed it for up to 12 steps, towards 0.12 eV/Å. Atoms tagged 0 stayed where the potentials put them, and those tagged 2 moved as one body. The undoped stacks' and crystalline oxides' values were calculated beforehand in the DFT code, with the same PAW files. A threshold shift is the vacuum step of a blank, which is the same stack with a layer of HfO₂, less this stack's. In trials with P alone, no chain of bonds joined the silica to the hafnia in 3 of 16 cells. The shift of such a cell is that of two separate faces with the oxide between them, and not of a bonded gate stack.", "check_against_measurements": "This method missed its check: for six elements, differences between mean shifts were 0.32 V off, where 0.25 was allowed and predicting no change gives 0.44. That supports a large change's direction, and not its size. The other quantities are unchecked. No measured shift was compared for Be. No measured shift was compared for P.", "limits": "There is no silicon channel, gate metal or fixed charge, and the layer was put at the interface by hand. The potentials have no explicit long-range electrostatics. PET-MAD's energies favour large dipoles more than r²SCAN's do, so it probably exaggerates differences between layers. The slab's free faces can set its gap. The melt's height is fixed by an assumed volume for each oxide, which the added thickness mostly repeats.", "note": "This is one small glass. Its step scatters from glass to glass by 0.6 to 1.2 V, depending on the layer, so only the mean of many is a prediction. A state's shares are as the DFT code divides it among the atoms, and another division would give other shares.", "zero_of_the_shifts": "The blank only adds HfO₂ to HfO₂, which should shift nothing, yet its vacuum step lies 0.26 ± 0.05 V from that of the stack with no layer, for an unknown cause. So the zero of these shifts is unsure by about that much, and those from the blank were mostly more negative than the measured ones. This layer's mean shift is negative from the blank and positive from the stack with no layer, so the calculation doesn't show which way it moves a threshold.", "threshold_shift_of_all_cells_V": {"mean": -0.254, "standard_error": 0.106, "cells": 126, "mean_from_the_stack_with_no_layer": 0.026}, "r2SCAN": {"vacuum_step_hafnia_less_silica_eV": -1.961, "slab_gap_eV": 4.049, "highest_filled_state_shares": {"O": 0.92, "Si": 0.01, "Hf": 0.05, "P": 0.0, "Be": 0.02}, "lowest_empty_state_shares": {"O": 0.38, "Si": 0.0, "Hf": 0.61, "P": 0.0, "Be": 0.0}, "threshold_shift_V": 0.859, "largest_force_left_eV_per_angstrom": 0.084, "dopants": {"Be": {"effective_coordination_number": 3.41, "oxygen_bond_angstrom": 1.595, "share_of_its_oxygens_on_Si": 0.14, "share_of_its_oxygens_on_Hf": 0.93}, "P": {"effective_coordination_number": 3.97, "oxygen_bond_angstrom": 1.539, "share_of_its_oxygens_on_Si": 0.19, "share_of_its_oxygens_on_Hf": 0.75}}, "Si_O_Si_bridges": 44, "oxygens_on_one_Si": 8, "O_O_bonds": 0}, "structure_from_the_learned_potentials": {"cell_angstrom": [10.5, 10.5, 29.0], "elements": "O Si O Si O O Si Si O Si O Si O O O O Si O O O O Si Si O O O Si O O O O O Si O O O O Si O O O O Si O O Si Si Si O O O Si O O Si O O O O O O Si Si O O O O O Si Si Si Si O O O O O Hf O Hf O Hf O O O O Hf O O O Hf O O O Hf Hf O O O O O Hf O O O Hf O O O O O Hf Hf Hf Hf Hf Hf O O Hf O O O O Hf Hf O Hf O O Hf O Hf O O O O Hf Hf Hf O O O O O O P Be O Be O O O P P O O O P O O O O Be Be O", "tags": "1100011110000011101010000110011010101000100101000000110010011111111111001212111211112212122112111112212212221221121221222122121222221111221212111111111111111111111111", "positions_angstrom": [[2.324, 5.393, 14.748], [6.451, 0.797, 11.249], [5.775, 4.204, 5.553], [0.482, 7.724, 6.197], [7.397, 4.171, 7.563], [2.724, 3.506, 9.863], [3.342, 0.963, 11.716], [3.516, 6.371, 14.356], [0.238, 0.748, 17.496], [7.151, 4.893, 6.116], [1.87, 5.605, 8.432], [2.647, 4.184, 8.442], [4.549, 8.046, 6.455], [10.038, 4.964, 7.428], [6.883, 2.675, 9.587], [6.713, 5.048, 10.522], [6.268, 6.51, 9.901], [0.224, 9.252, 5.652], [7.464, 7.647, 9.758], [6.677, 8.81, 7.567], [2.811, 2.482, 12.098], [1.114, 0.074, 6.105], [10.056, 5.0, 5.797], [2.691, 8.866, 8.358], [0.391, 0.531, 7.473], [0.901, 4.322, 11.688], [2.426, 3.89, 11.393], [0.072, 7.45, 7.772], [1.223, 1.496, 5.324], [10.208, 5.918, 9.938], [9.141, 9.442, 11.555], [8.544, 4.627, 5.292], [2.277, 9.149, 9.894], [0.797, 4.043, 5.316], [0.525, 0.633, 12.265], [3.434, 2.932, 5.608], [6.9, 10.323, 9.948], [5.918, 7.465, 7.086], [4.088, 4.281, 7.707], [10.306, 6.548, 5.315], [3.486, 7.312, 13.058], [8.363, 1.619, 7.658], [0.286, 5.98, 8.453], [8.933, 3.902, 11.082], [2.669, 10.062, 6.158], [7.384, 3.555, 10.853], [9.507, 0.617, 8.28], [7.537, 9.067, 8.913], [5.611, 6.534, 8.378], [2.092, 7.518, 6.145], [8.942, 9.605, 8.385], [4.738, 3.371, 6.511], [7.117, 2.238, 11.821], [9.818, 1.018, 9.855], [7.131, 2.637, 8.048], [1.788, 3.089, 7.57], [9.488, 6.106, 12.453], [5.706, 2.26, 7.281], [6.842, 6.506, 6.149], [5.134, 7.037, 10.925], [2.854, 0.068, 10.437], [10.283, 10.401, 10.972], [3.656, 6.826, 11.526], [2.678, 7.788, 10.685], [3.318, 5.233, 11.614], [0.706, 9.336, 10.138], [1.243, 0.409, 15.128], [0.663, 8.911, 13.571], [1.327, 10.373, 13.503], [10.019, 5.072, 11.314], [1.808, 2.898, 5.933], [3.081, 8.616, 6.792], [9.654, 7.925, 18.011], [2.074, 9.003, 23.703], [9.437, 0.019, 19.881], [5.574, 9.001, 23.699], [7.289, 3.785, 18.771], [0.38, 6.466, 18.727], [6.989, 6.203, 17.942], [3.825, 2.604, 23.266], [4.291, 6.574, 17.833], [3.67, 7.039, 19.691], [5.332, 8.098, 19.977], [2.379, 5.175, 19.944], [3.827, 4.073, 21.875], [7.326, 4.072, 21.884], [8.426, 6.911, 16.581], [2.083, 6.56, 23.648], [3.737, 7.43, 15.611], [0.324, 4.076, 21.887], [7.324, 2.599, 23.27], [9.131, 6.938, 14.769], [5.49, 5.505, 20.012], [9.074, 6.559, 23.655], [5.513, 4.548, 18.147], [0.313, 1.438, 19.615], [6.538, 10.412, 12.617], [9.257, 2.722, 19.677], [1.87, 7.695, 19.382], [2.078, 3.752, 23.695], [7.328, 1.347, 21.684], [5.477, 8.468, 16.387], [3.833, 6.602, 21.689], [0.317, 1.35, 21.689], [1.619, 6.355, 17.108], [5.577, 5.191, 22.172], [0.322, 9.322, 21.89], [7.327, 6.6, 21.693], [5.144, 2.534, 18.919], [3.823, 9.321, 21.883], [9.072, 3.751, 23.703], [7.066, 1.914, 19.52], [3.768, 0.926, 19.081], [3.826, 7.853, 23.276], [8.719, 9.832, 18.045], [0.324, 7.855, 23.283], [9.074, 5.192, 22.179], [2.093, 0.208, 19.976], [5.576, 1.308, 23.635], [7.325, 7.852, 23.28], [3.823, 1.347, 21.684], [7.405, 8.923, 19.23], [7.327, 9.319, 21.885], [5.576, 6.557, 23.649], [0.797, 4.678, 15.935], [0.323, 2.604, 23.273], [4.851, 9.656, 17.895], [5.575, 10.435, 22.166], [0.326, 6.602, 21.698], [9.072, 9.003, 23.708], [2.073, 10.439, 22.172], [5.572, 3.75, 23.696], [7.085, 6.998, 19.722], [7.173, 8.014, 12.992], [6.462, 6.732, 15.558], [9.046, 5.57, 19.902], [2.073, 1.312, 23.64], [9.073, 10.439, 22.173], [9.334, 8.163, 13.098], [2.078, 5.192, 22.173], [5.566, 0.271, 20.025], [9.071, 1.309, 23.646], [9.721, 5.499, 17.144], [7.394, 4.93, 14.129], [4.877, 1.147, 11.28], [7.486, 8.778, 16.723], [6.961, 9.37, 13.652], [5.817, 9.416, 19.226], [7.57, 0.918, 17.972], [9.01, 5.462, 13.986], [4.891, 5.441, 14.135], [2.892, 0.101, 13.058], [5.89, 4.382, 16.14], [2.279, 4.004, 18.899], [1.388, 1.191, 16.472], [2.714, 0.92, 17.209], [5.797, 9.412, 14.691], [2.294, 2.606, 19.548], [6.2, 5.316, 14.949], [10.038, 4.496, 14.571], [0.865, 4.192, 18.351], [8.338, 9.694, 14.244], [3.392, 4.131, 17.889], [3.069, 6.724, 16.866], [8.717, 4.151, 19.276], [1.244, 2.666, 16.152]]}, "structure_after_r2SCAN": {"cell_angstrom": [10.5, 10.5, 29.0], "elements": "O Si O Si O O Si Si O Si O Si O O O O Si O O O O Si Si O O O Si O O O O O Si O O O O Si O O O O Si O O Si Si Si O O O Si O O Si O O O O O O Si Si O O O O O Si Si Si Si O O O O O Hf O Hf O Hf O O O O Hf O O O Hf O O O Hf Hf O O O O O Hf O O O Hf O O O O O Hf Hf Hf Hf Hf Hf O O Hf O O O O Hf Hf O Hf O O Hf O Hf O O O O Hf Hf Hf O O O O O O P Be O Be O O O P P O O O P O O O O Be Be O", "tags": "1100011110000011101010000110011010101000100101000000110010011111111111001212111211112212122112111112212212221221121221222122121222221111221212111111111111111111111111", "positions_angstrom": [[2.794, 5.158, 14.744], [6.573, 0.756, 11.307], [5.775, 4.204, 5.553], [0.482, 7.724, 6.197], [7.397, 4.171, 7.563], [2.801, 3.472, 9.84], [3.457, 0.928, 11.717], [3.903, 6.223, 14.329], [0.618, 0.544, 17.518], [7.151, 4.893, 6.116], [1.87, 5.605, 8.432], [2.647, 4.184, 8.442], [4.549, 8.046, 6.455], [10.038, 4.964, 7.428], [6.885, 2.668, 9.587], [6.786, 5.033, 10.519], [6.322, 6.486, 9.878], [0.224, 9.252, 5.652], [7.506, 7.627, 9.726], [6.677, 8.81, 7.567], [2.925, 2.449, 12.082], [1.114, 0.074, 6.105], [10.056, 5.0, 5.797], [2.691, 8.866, 8.358], [0.391, 0.531, 7.473], [0.981, 4.236, 11.614], [2.52, 3.846, 11.369], [0.072, 7.45, 7.772], [1.223, 1.496, 5.324], [10.232, 5.92, 9.941], [9.254, 9.371, 11.549], [8.544, 4.627, 5.292], [2.364, 9.147, 9.905], [0.797, 4.043, 5.316], [0.617, 0.58, 12.282], [3.434, 2.932, 5.608], [6.949, 10.298, 9.981], [5.918, 7.465, 7.086], [4.088, 4.281, 7.707], [10.306, 6.548, 5.315], [3.681, 7.214, 13.089], [8.363, 1.619, 7.658], [0.286, 5.98, 8.453], [9.011, 3.85, 10.996], [2.669, 10.062, 6.158], [7.449, 3.532, 10.831], [9.507, 0.617, 8.28], [7.537, 9.067, 8.913], [5.611, 6.534, 8.378], [2.092, 7.518, 6.145], [8.942, 9.605, 8.385], [4.738, 3.371, 6.511], [7.227, 2.221, 11.818], [9.842, 0.99, 9.867], [7.131, 2.637, 8.048], [1.788, 3.089, 7.57], [9.656, 6.009, 12.44], [5.706, 2.26, 7.281], [6.842, 6.506, 6.149], [5.212, 7.011, 10.92], [2.984, 0.059, 10.42], [10.356, 10.379, 10.971], [3.744, 6.801, 11.528], [2.763, 7.803, 10.739], [3.38, 5.21, 11.589], [0.799, 9.354, 10.131], [1.448, 0.26, 15.119], [0.848, 8.809, 13.498], [1.463, 10.29, 13.473], [10.108, 4.995, 11.262], [1.808, 2.898, 5.933], [3.081, 8.616, 6.792], [10.104, 7.745, 17.952], [2.569, 8.78, 23.697], [9.88, -0.189, 19.892], [6.069, 8.778, 23.693], [7.75, 3.569, 18.724], [0.826, 6.285, 18.67], [7.422, 5.993, 17.916], [4.32, 2.38, 23.259], [4.732, 6.383, 17.814], [4.149, 6.814, 19.686], [5.804, 7.879, 19.978], [2.961, 4.915, 19.964], [4.322, 3.85, 21.868], [7.822, 3.849, 21.877], [8.841, 6.732, 16.565], [2.578, 6.337, 23.641], [4.161, 7.24, 15.604], [0.819, 3.853, 21.88], [7.819, 2.376, 23.263], [9.487, 6.84, 14.746], [5.965, 5.285, 19.985], [9.569, 6.336, 23.648], [5.967, 4.325, 18.106], [0.773, 1.219, 19.614], [6.773, 10.386, 12.674], [9.734, 2.525, 19.668], [2.337, 7.44, 19.378], [2.573, 3.529, 23.689], [7.824, 1.124, 21.677], [5.878, 8.291, 16.409], [4.328, 6.378, 21.683], [0.812, 1.127, 21.682], [2.039, 6.198, 17.048], [6.072, 4.967, 22.165], [0.817, 9.098, 21.883], [7.822, 6.376, 21.686], [5.601, 2.305, 18.861], [4.318, 9.098, 21.876], [9.568, 3.527, 23.697], [7.53, 1.703, 19.51], [4.239, 0.684, 19.004], [4.321, 7.629, 23.27], [9.156, 9.628, 18.043], [0.819, 7.632, 23.276], [9.57, 4.968, 22.173], [2.586, 0.0, 19.959], [6.071, 1.084, 23.629], [7.82, 7.628, 23.273], [4.318, 1.123, 21.677], [7.871, 8.695, 19.239], [7.822, 9.096, 21.878], [6.071, 6.334, 23.642], [1.213, 4.513, 15.89], [0.818, 2.38, 23.267], [5.249, 9.473, 17.944], [6.07, 10.212, 22.16], [0.822, 6.379, 21.691], [9.568, 8.78, 23.701], [2.568, 10.216, 22.166], [6.067, 3.526, 23.69], [7.552, 6.76, 19.708], [7.358, 7.949, 13.004], [6.856, 6.594, 15.548], [9.497, 5.365, 19.868], [2.568, 1.088, 23.634], [9.568, 10.216, 22.166], [9.524, 8.061, 13.05], [2.573, 4.969, 22.167], [6.049, 0.065, 20.024], [9.566, 1.085, 23.64], [10.14, 5.308, 17.1], [7.8, 4.784, 14.141], [5.006, 1.084, 11.379], [7.882, 8.598, 16.736], [7.202, 9.31, 13.67], [6.286, 9.197, 19.253], [8.023, 0.723, 17.964], [9.387, 5.369, 13.969], [5.322, 5.381, 14.019], [3.016, 0.044, 13.035], [6.218, 4.252, 16.071], [2.75, 3.814, 18.872], [1.725, 1.003, 16.461], [3.075, 0.692, 17.128], [6.083, 9.329, 14.756], [2.723, 2.387, 19.455], [6.58, 5.197, 14.908], [10.477, 4.425, 14.504], [1.329, 4.094, 18.387], [8.594, 9.602, 14.239], [3.834, 3.94, 17.831], [3.505, 6.524, 16.848], [9.179, 3.939, 19.235], [1.579, 2.49, 16.192]]}, "run_times": ["melt and quench of 2 cells with the learned potential PET-MAD, 64 runs (166 atoms): 2,256 to 5,092 s each on 4 vCPUs (AMD EPYC, Intel Xeon).", "r²SCAN relaxation, 126 runs (166 atoms): 120 to 810 s each on 16 vCPUs (AMD EPYC, Intel Xeon).", "HSE06 single point, 4 runs (166 atoms): 592 to 668 s each on 16 vCPUs (AMD EPYC, Intel Xeon)."]}